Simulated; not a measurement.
{"formula": "MnTi2S6", "space_group": "P-3m1", "property": "phonon spectrum", "method": {"name": "harmonic phonons by finite displacements in r²SCAN+rVV10", "program": "Our DFT code for the forces and phonopy 4.13 for the interpolation, with our own scripts for the force constants and sums", "known_error": "In our tests of r²SCAN, 11 of 136 crystals with a measured structure had an imaginary mode, and in 7 crystals whose lowest mode was at 20i to 73i cm⁻¹, VASP's lay within 9 cm⁻¹ of it."}, "notes": ["The force constants are from frozen waves at 4 distinct wavevectors, on a superlattice that is at least 6 Å across. The softest waves were calculated again with more k-points.", "The band gap in r²SCAN+rVV10 is too small for Born charges, so the LO–TO splitting is left out near Γ, and the top of each band of modes may be too low. So may the highest frequency, and any gap between the bands may be too wide or not be real.", "The zone's boundary is listed only where a wave doubles the cell.", "The dispersion's lines are in the reciprocal axes of the conventional cell, and run from Γ up to the wave that doubles the primitive cell. A point with * is interpolated, which is least sure for the lowest branches, and can make a real mode imaginary. On a superlattice under 10 Å across, a low mode with * can be off by half or more, as one was in our test of HfVGe. Without the LO–TO splitting, its longitudinal modes may be too low at ζ = 0, and any interpolated point is less sure.", "A negative frequency is an imaginary one.", "The remaining notes are on the crystal's structure and ground state.", "r²SCAN+rVV10 can choose the wrong magnetic order, or give one to a crystal that really has none."], "caution": "Some of these results are doubtful; see the notes after them.", "values": {"has_imaginary_modes": true, "most_imaginary_frequency_cm-1": -16, "most_imaginary_at": "L", "highest_frequency_cm-1": 406, "optical_frequencies_at_gamma_cm-1": [31, 31, 32, 32, 54, 57, 143, 143, 148, 148, 248, 248, 249, 249, 262, 262, 296, 296, 319, 337, 342, 379, 392, 406], "frequencies_at_zone_boundary_cm-1": {"M": [-16, 7, 99, 101, 143, 157, 186, 188, 207, 214, 221, 245, 247, 251, 260, 272, 285, 285, 292, 293, 310, 317, 339, 341, 360, 377, 382], "L": [-16, 7, 99, 101, 143, 157, 186, 188, 207, 214, 221, 245, 247, 251, 260, 272, 285, 285, 292, 293, 310, 317, 339, 341, 360, 377, 382], "A": [18, 18, 18, 18, 31, 32, 36, 36, 65, 143, 143, 147, 147, 248, 248, 249, 249, 262, 262, 296, 296, 319, 338, 341, 381, 398, 404]}, "dispersion_cm-1": {"(ζ, 0, 0)": {"ζ = 0": [0, 0, 0, 31, 31, 32, 32, 54, 57, 143, 143, 148, 148, 248, 248, 249, 249, 262, 262, 296, 296, 319, 337, 342, 379, 392, 406], "ζ = 1/4*": [83, 83, 86, 88, 93, 115, 167, 176, 179, 193, 195, 225, 227, 240, 244, 251, 274, 279, 279, 289, 293, 329, 333, 335, 353, 358, 360], "ζ = 1/2": [-16, 7, 99, 101, 143, 157, 186, 188, 207, 214, 221, 245, 247, 251, 260, 272, 285, 285, 292, 293, 310, 317, 339, 341, 360, 377, 382]}, "(ζ, ζ, 0)": {"ζ = 0": [0, 0, 0, 31, 31, 32, 32, 54, 57, 143, 143, 148, 148, 248, 248, 249, 249, 262, 262, 296, 296, 319, 337, 342, 379, 392, 406], "ζ = 1/3*": [97, 103, 156, 182, 182, 185, 185, 207, 207, 258, 258, 272, 275, 275, 275, 276, 276, 276, 278, 280, 318, 322, 322, 325, 325, 328, 328], "ζ = 1/2": [-16, 7, 99, 101, 143, 157, 186, 188, 207, 214, 221, 245, 247, 251, 260, 272, 285, 285, 292, 293, 310, 317, 339, 341, 360, 377, 382]}, "(0, 0, ζ)": {"ζ = 0": [0, 0, 0, 31, 31, 32, 32, 54, 57, 143, 143, 148, 148, 248, 248, 249, 249, 262, 262, 296, 296, 319, 337, 342, 379, 392, 406], "ζ = 1/4*": [10, 10, 16, 26, 26, 35, 35, 45, 62, 143, 143, 148, 148, 248, 248, 249, 249, 262, 262, 296, 296, 319, 337, 342, 380, 395, 406], "ζ = 1/2": [18, 18, 18, 18, 31, 32, 36, 36, 65, 143, 143, 147, 147, 248, 248, 249, 249, 262, 262, 296, 296, 319, 338, 341, 381, 398, 404]}}, "density_of_states": {"bin_width_cm-1": 25, "percent_of_modes": [0, 1, 3, 8, 5, 4, 4, 7, 8, 9, 11, 15, 8, 9, 6, 1, 0], "percent_imaginary": "<0.1"}, "mean_frequency_cm-1": null, "zero_point_energy_meV_per_atom": null, "vibrational_entropy_J_per_K_mol_atoms": null, "isochoric_heat_capacity_J_per_K_mol_atoms": null}, "structure": {"cell": {"a": 3.395, "c": 17.052}, "sites": [["Mn", "1a", 0, 0, 0], ["Ti", "2c", 0, 0, 0.3312], ["S", "2d", "1/3", "2/3", 0.0756], ["S", "2d", "1/3", "2/3", 0.414], ["S", "2d", "1/3", "2/3", 0.7516]], "relaxed_in": "r²SCAN+rVV10", "starting_structure": "a calculated one, made by putting other elements into a structure from the Materials Project or the Crystallography Open Database and relaxing it with the learned potential PET-OMat"}, "ground_state": {"method": "r²SCAN+rVV10", "program": "our DFT code", "energy_above_hull_meV_per_atom": 1, "magnetic_order": "ferromagnetic", "kind_of_order_is_decided_in_this_method": false}, "notes_on_the_results": {"notes": ["With so small a gap the electrons are smeared by 0.15 eV, as a metal's are, which can put some of them across it.", "There are imaginary modes at 2 of the 4 wavevectors that were calculated. The lowest calculated mode is 16i cm⁻¹ at L. It has 88% of its kinetic energy on Ti and 12% on S, and moves the atoms mostly perpendicular to c. Ti moves furthest. So the crystal would probably distort at 0 K, unless zero-point motion prevents it. Heat can make such a structure stable, which harmonic phonons can't show.", "The sums over the modes don't count as values, since they need every mode to be real. With every imaginary mode taken as a real one of the same size, the sums over the zone give a mean frequency of 234 cm⁻¹, a zero-point energy of 43.6 meV per atom, and at 298 K an entropy of 25.9 and a heat capacity of 22.2 J/(K·mol of atoms).", "The forces are those of its calculated ferromagnetic order at 0 K.", "The remaining notes are on the crystal's structure and ground state.", "The magnetic order is undecided, since the lowest states are too close to rank with confidence.", "Calculated moments can open a gap as narrow as this crystal's in one that is really a metal, as r²SCAN's do in TaSe₂, though a real gap may also be wider."]}, "run_times": {"this_property": ["Our DFT code, r²SCAN+rVV10 single point, 62 runs (spin-polarised): from 19 s (9 atoms, 1,600 k-points) to 4.8 min (18 atoms, 800 k-points) on 16 vCPUs, summing to 2.3 h.", "phonopy, phonon spectrum and thermal properties from given force constants (9 atoms): 1 s on 4 vCPUs (AMD EPYC).", "phonopy, phonon density of states from given force constants (9 atoms): 2 s on 4 vCPUs (AMD EPYC).", "phonopy, phonon dispersion from given force constants (9 atoms): 1 s on 4 vCPUs (AMD EPYC).", "Together these used 36 vCPU-hours."]}}